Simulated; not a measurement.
{"material": "amorphous Al₀.₉La₀.₁O₁.₅ on GaN", "family": "amorphous insulators on GaN and silicon carbide", "design": {"channel": "GaN", "host": "Al", "guest": "La", "share": 0.1, "nitrogen": 0}, "what": "one periodic stack of amorphous Al₀.₉La₀.₁O₁.₅ and GaN(0001), with two interfaces", "formula": "Al45Ga120La5H18N120O84", "method": "Quenched from the melt with the learned potential PET-MAD, and partly relaxed in r²SCAN with the channel's inner planes held. The barriers use this stack's line-up, HSE06 edges for the channel, and dielectric-dependent PBE0 edges for the vibrating glass. The channel is two mirrored halves, whose backs are capped with hydrogen and face each other across a gap.", "check_against_measurements": {"summary": "Barriers for holes were compared with 18 photoemission values from three groups, mostly of simple oxides on GaN. A change of insulator within one group's values was 0.63 eV off, against 1.03 eV for predicting no change, but among the metal oxides alone it was hardly better than predicting no change. Barriers for electrons failed the same check (1.6 eV off, no better than no change), and oxynitrides, the interface's own dipole and the other properties are unchecked.", "properties": {"barrier for holes": {"bar": "missed, with an error in a change of 0.63 eV, where 0.5 was allowed and predicting no change gives 1.03", "least_change_taken_as_resolved": "0.65 eV"}}, "failed": {"barrier for electrons": "an error in a change of 1.63 eV, against a bar of 0.50 and 1.60 for predicting no change"}}, "known_limit": "Against 12 measured cases on GaN and SiC, ten of this method's conduction edges were within about 0.8 eV, as often high as low. MgO's was about 3 eV too low, and that of an oxide of Al and Ti 1.5 eV too high. So a change in the barrier for electrons between insulators was no better than predicting none.", "caveats": ["By our own rule, a cell is partly crystallised if its cations' strongest Bragg peak is over half a perfect crystal's. Glassy ones have 0.15 to 0.4 of it, and some lie between.", "The hybrid's gaps of these glasses can miss those of real films by about 2 eV either way. Silica's is 9.9 eV against a measured 8.9 (Afanas'ev and Stesmans, 2000), and MgO's barriers on GaN are 2.3 eV for holes and 0.1 for electrons, against a measured 1.2 and 2.8 (Supardan and colleagues, 2019)."], "against_photoemission": "This very pair wasn't compared. In the check's Al₂O₃ on GaN, the insulator's conduction edge over the channel's valence edge is 0.13 eV above the median of 3 series of measurements (whose values span 0.8 eV), and the barrier for holes is within 0.1 eV of the median of 2 series of measurements (whose values span 0.8 eV). This design may miss by another amount.", "quench_ps": 13.8, "partly_crystallised": false, "strongest_bragg_peak_of_the_cations": 0.189, "barriers_ev": {"electrons": 2.513, "holes": 1.395}, "r2scan_gap_at_one_k_point_ev": 2.009, "largest_force_left_ev_angstrom": 0.07, "structure_from_learned_potential": {"lattice_angstrom": [[9.567, 5.524, 0.0], [-9.567, 5.524, 0.0], [0.0, 0.0, 45.937]], "sites_fractional": [["Ga", 0.0018, 0.5022, 0.6087], ["Ga", 0.1685, 0.8327, 0.61], ["Ga", 0.0046, 0.0011, 0.6102], ["Ga", 0.1662, 0.3329, 0.6116], ["Ga", 0.3338, 0.668, 0.6107], ["Ga", 0.3365, 0.1676, 0.611], ["Ga", 0.5002, 0.4958, 0.6115], ["Ga", 0.6646, 0.8284, 0.6083], ["Ga", 0.5032, 0.996, 0.6111], ["Ga", 0.671, 0.329, 0.6096], ["Ga", 0.829, 0.6642, 0.6102], ["Ga", 0.8334, 0.1624, 0.614], ["N", 0.169, 0.6676, 0.5959], ["N", 0.3368, 0.0009, 0.5975], ["N", 0.1706, 0.1679, 0.5966], ["N", 0.3349, 0.5004, 0.598], ["N", 0.4986, 0.8305, 0.5955], ["N", 0.5028, 0.3309, 0.5974], ["N", 0.6639, 0.6607, 0.5956], ["N", 0.8354, 0.998, 0.5976], ["N", 0.6694, 0.1617, 0.5969], ["N", 0.834, 0.5002, 0.5959], ["N", 0.9993, 0.8311, 0.5974], ["N", 0.9971, 0.331, 0.5978], ["Ga", 0.1674, 0.667, 0.5537], ["Ga", 0.3344, 0.0006, 0.5546], ["Ga", 0.1675, 0.1671, 0.5543], ["Ga", 0.3338, 0.5003, 0.5549], ["Ga", 0.4993, 0.833, 0.5537], ["Ga", 0.5004, 0.3331, 0.5544], ["Ga", 0.6661, 0.6654, 0.5537], ["Ga", 0.8338, 0.0005, 0.5546], ["Ga", 0.6675, 0.1656, 0.5545], ["Ga", 0.8333, 0.5002, 0.5538], ["Ga", 0.9996, 0.8329, 0.5544], ["Ga", 0.999, 0.3322, 0.5548], ["N", 0.0, 0.5, 0.5403], ["N", 0.1667, 0.8333, 0.5403], ["N", 0.0, 0.0, 0.5403], ["N", 0.1667, 0.3333, 0.5403], ["N", 0.3333, 0.6667, 0.5403], ["N", 0.3333, 0.1667, 0.5403], ["N", 0.5, 0.5, 0.5403], ["N", 0.6667, 0.8333, 0.5403], ["N", 0.5, 0.0, 0.5403], ["N", 0.6667, 0.3333, 0.5403], ["N", 0.8333, 0.6667, 0.5403], ["N", 0.8333, 0.1667, 0.5403], ["Ga", 0.0, 0.5, 0.4977], ["Ga", 0.1667, 0.8333, 0.4977], ["Ga", 0.0, 0.0, 0.4977], ["Ga", 0.1667, 0.3333, 0.4977], ["Ga", 0.3333, 0.6667, 0.4977], ["Ga", 0.3333, 0.1667, 0.4977], ["Ga", 0.5, 0.5, 0.4977], ["Ga", 0.6667, 0.8333, 0.4977], ["Ga", 0.5, 0.0, 0.4977], ["Ga", 0.6667, 0.3333, 0.4977], ["Ga", 0.8333, 0.6667, 0.4977], ["Ga", 0.8333, 0.1667, 0.4977], ["N", 0.1667, 0.6667, 0.4838], ["N", 0.3333, 1.0, 0.4838], ["N", 0.1667, 0.1667, 0.4838], ["N", 0.3333, 0.5, 0.4838], ["N", 0.5, 0.8333, 0.4838], ["N", 0.5, 0.3333, 0.4838], ["N", 0.6667, 0.6667, 0.4838], ["N", 0.8333, 1.0, 0.4838], ["N", 0.6667, 0.1667, 0.4838], ["N", 0.8333, 0.5, 0.4838], ["N", 0.0, 0.8333, 0.4838], ["N", 1.0, 0.3333, 0.4838], ["Ga", 0.1667, 0.6667, 0.4412], ["Ga", 0.3333, 1.0, 0.4412], ["Ga", 0.1667, 0.1667, 0.4412], ["Ga", 0.3333, 0.5, 0.4412], ["Ga", 0.5, 0.8333, 0.4412], ["Ga", 0.5, 0.3333, 0.4412], ["Ga", 0.6667, 0.6667, 0.4412], ["Ga", 0.8333, 1.0, 0.4412], ["Ga", 0.6667, 0.1667, 0.4412], ["Ga", 0.8333, 0.5, 0.4412], ["Ga", 0.0, 0.8333, 0.4412], ["Ga", 1.0, 0.3333, 0.4412], ["N", 0.0, 0.5, 0.4272], ["N", 0.1667, 0.8333, 0.4272], ["N", 0.0, 0.0, 0.4272], ["N", 0.1667, 0.3333, 0.4272], ["N", 0.3333, 0.6667, 0.4272], ["N", 0.3333, 0.1667, 0.4272], ["N", 0.5, 0.5, 0.4272], ["N", 0.6667, 0.8333, 0.4272], ["N", 0.5, 0.0, 0.4272], ["N", 0.6667, 0.3333, 0.4272], ["N", 0.8333, 0.6667, 0.4272], ["N", 0.8333, 0.1667, 0.4272], ["Ga", 0.0, 0.5, 0.3846], ["Ga", 0.1667, 0.8333, 0.3846], ["Ga", 0.0, 0.0, 0.3846], ["Ga", 0.1667, 0.3333, 0.3846], ["Ga", 0.3333, 0.6667, 0.3846], ["Ga", 0.3333, 0.1667, 0.3846], ["Ga", 0.5, 0.5, 0.3846], ["Ga", 0.6667, 0.8333, 0.3846], ["Ga", 0.5, 0.0, 0.3846], ["Ga", 0.6667, 0.3333, 0.3846], ["Ga", 0.8333, 0.6667, 0.3846], ["Ga", 0.8333, 0.1667, 0.3846], ["N", 0.1667, 0.6667, 0.3707], ["N", 0.3333, 1.0, 0.3707], ["N", 0.1667, 0.1667, 0.3707], ["N", 0.3333, 0.5, 0.3707], ["N", 0.5, 0.8333, 0.3707], ["N", 0.5, 0.3333, 0.3707], ["N", 0.6667, 0.6667, 0.3707], ["N", 0.8333, 1.0, 0.3707], ["N", 0.6667, 0.1667, 0.3707], ["N", 0.8333, 0.5, 0.3707], ["N", 0.0, 0.8333, 0.3707], ["N", 1.0, 0.3333, 0.3707], ["H", 0.3333, 1.0, 0.3485], ["H", 0.1667, 0.1667, 0.3485], ["H", 0.3333, 0.5, 0.3485], ["H", 0.5, 0.8333, 0.3485], ["H", 0.6667, 0.6667, 0.3485], ["H", 0.6667, 0.1667, 0.3485], ["H", 0.8333, 0.5, 0.3485], ["H", 0.0, 0.8333, 0.3485], ["H", 1.0, 0.3333, 0.3485], ["Ga", 0.9953, 0.5003, 0.0004], ["Ga", 0.1665, 0.8364, 0.0009], ["Ga", 0.9957, 0.9964, 0.9994], ["Ga", 0.1725, 0.3418, 0.002], ["Ga", 0.3423, 0.6737, 0.9997], ["Ga", 0.3378, 0.1692, 0.999], ["Ga", 0.5007, 0.4959, 0.0026], ["Ga", 0.6692, 0.8366, 0.9998], ["Ga", 0.498, 0.9985, 0.0004], ["Ga", 0.6656, 0.3315, 0.0003], ["Ga", 0.8356, 0.6633, 0.9995], ["Ga", 0.8412, 0.168, 0.0021], ["N", 0.1688, 0.6679, 0.0118], ["N", 0.3336, 0.0018, 0.0144], ["N", 0.1673, 0.1674, 0.0115], ["N", 0.339, 0.5063, 0.0155], ["N", 0.5043, 0.8375, 0.0149], ["N", 0.5007, 0.3302, 0.0154], ["N", 0.6694, 0.6675, 0.0122], ["N", 0.8344, 0.9992, 0.0153], ["N", 0.6689, 0.1652, 0.0125], ["N", 0.8302, 0.4979, 0.0149], ["N", 0.9986, 0.8316, 0.0144], ["N", 0.0038, 0.3387, 0.0153], ["Ga", 0.1672, 0.6667, 0.0558], ["Ga", 0.3335, 0.0005, 0.0567], ["Ga", 0.1668, 0.1662, 0.0557], ["Ga", 0.3341, 0.5013, 0.0573], ["Ga", 0.5007, 0.8338, 0.0568], ["Ga", 0.4999, 0.3323, 0.0572], ["Ga", 0.6678, 0.6674, 0.056], ["Ga", 0.8335, 0.9995, 0.0571], ["Ga", 0.6668, 0.1664, 0.0562], ["Ga", 0.8329, 0.4999, 0.0569], ["Ga", 0.9996, 0.833, 0.0566], ["Ga", 0.0006, 0.3344, 0.0572], ["N", 0.0, 0.5, 0.0705], ["N", 0.1667, 0.8333, 0.0705], ["N", 0.0, 0.0, 0.0705], ["N", 0.1667, 0.3333, 0.0705], ["N", 0.3333, 0.6667, 0.0705], ["N", 0.3333, 0.1667, 0.0705], ["N", 0.5, 0.5, 0.0705], ["N", 0.6667, 0.8333, 0.0705], ["N", 0.5, 0.0, 0.0705], ["N", 0.6667, 0.3333, 0.0705], ["N", 0.8333, 0.6667, 0.0705], ["N", 0.8333, 0.1667, 0.0705], ["Ga", 0.0, 0.5, 0.1131], ["Ga", 0.1667, 0.8333, 0.1131], ["Ga", 0.0, 0.0, 0.1131], ["Ga", 0.1667, 0.3333, 0.1131], ["Ga", 0.3333, 0.6667, 0.1131], ["Ga", 0.3333, 0.1667, 0.1131], ["Ga", 0.5, 0.5, 0.1131], ["Ga", 0.6667, 0.8333, 0.1131], ["Ga", 0.5, 0.0, 0.1131], ["Ga", 0.6667, 0.3333, 0.1131], ["Ga", 0.8333, 0.6667, 0.1131], ["Ga", 0.8333, 0.1667, 0.1131], ["N", 0.1667, 0.6667, 0.127], ["N", 0.3333, 1.0, 0.127], ["N", 0.1667, 0.1667, 0.127], ["N", 0.3333, 0.5, 0.127], ["N", 0.5, 0.8333, 0.127], ["N", 0.5, 0.3333, 0.127], ["N", 0.6667, 0.6667, 0.127], ["N", 0.8333, 1.0, 0.127], ["N", 0.6667, 0.1667, 0.127], ["N", 0.8333, 0.5, 0.127], ["N", 0.0, 0.8333, 0.127], ["N", 1.0, 0.3333, 0.127], ["Ga", 0.1667, 0.6667, 0.1696], ["Ga", 0.3333, 1.0, 0.1696], ["Ga", 0.1667, 0.1667, 0.1696], ["Ga", 0.3333, 0.5, 0.1696], ["Ga", 0.5, 0.8333, 0.1696], ["Ga", 0.5, 0.3333, 0.1696], ["Ga", 0.6667, 0.6667, 0.1696], ["Ga", 0.8333, 1.0, 0.1696], ["Ga", 0.6667, 0.1667, 0.1696], ["Ga", 0.8333, 0.5, 0.1696], ["Ga", 0.0, 0.8333, 0.1696], ["Ga", 1.0, 0.3333, 0.1696], ["N", 0.0, 0.5, 0.1835], ["N", 0.1667, 0.8333, 0.1835], ["N", 0.0, 0.0, 0.1835], ["N", 0.1667, 0.3333, 0.1835], ["N", 0.3333, 0.6667, 0.1835], ["N", 0.3333, 0.1667, 0.1835], ["N", 0.5, 0.5, 0.1835], ["N", 0.6667, 0.8333, 0.1835], ["N", 0.5, 0.0, 0.1835], ["N", 0.6667, 0.3333, 0.1835], ["N", 0.8333, 0.6667, 0.1835], ["N", 0.8333, 0.1667, 0.1835], ["Ga", 0.0, 0.5, 0.2262], ["Ga", 0.1667, 0.8333, 0.2262], ["Ga", 0.0, 0.0, 0.2262], ["Ga", 0.1667, 0.3333, 0.2262], ["Ga", 0.3333, 0.6667, 0.2262], ["Ga", 0.3333, 0.1667, 0.2262], ["Ga", 0.5, 0.5, 0.2262], ["Ga", 0.6667, 0.8333, 0.2262], ["Ga", 0.5, 0.0, 0.2262], ["Ga", 0.6667, 0.3333, 0.2262], ["Ga", 0.8333, 0.6667, 0.2262], ["Ga", 0.8333, 0.1667, 0.2262], ["N", 0.1667, 0.6667, 0.2401], ["N", 0.3333, 1.0, 0.2401], ["N", 0.1667, 0.1667, 0.2401], ["N", 0.3333, 0.5, 0.2401], ["N", 0.5, 0.8333, 0.2401], ["N", 0.5, 0.3333, 0.2401], ["N", 0.6667, 0.6667, 0.2401], ["N", 0.8333, 1.0, 0.2401], ["N", 0.6667, 0.1667, 0.2401], ["N", 0.8333, 0.5, 0.2401], ["N", 0.0, 0.8333, 0.2401], ["N", 1.0, 0.3333, 0.2401], ["H", 0.3333, 1.0, 0.2623], ["H", 0.1667, 0.1667, 0.2623], ["H", 0.3333, 0.5, 0.2623], ["H", 0.5, 0.8333, 0.2623], ["H", 0.6667, 0.6667, 0.2623], ["H", 0.6667, 0.1667, 0.2623], ["H", 0.8333, 0.5, 0.2623], ["H", 0.0, 0.8333, 0.2623], ["H", 1.0, 0.3333, 0.2623], ["O", 0.8114, 0.133, 0.8761], ["O", 0.1876, 0.408, 0.9632], ["O", 0.6793, 0.8103, 0.7431], ["O", 0.1611, 0.6247, 0.9013], ["O", 0.5754, 0.9152, 0.7854], ["O", 0.334, 0.1621, 0.6532], ["O", 0.0382, 0.3439, 0.9133], ["Al", 0.8341, 0.5017, 0.6607], ["Al", 0.3448, 0.3992, 0.8843], ["O", 0.2395, 0.4184, 0.7701], ["Al", 0.5389, 0.8828, 0.9408], ["O", 0.7227, 0.7679, 0.8937], ["Al", 0.609, 0.5932, 0.898], ["O", 0.3177, 0.5377, 0.8642], ["O", 0.5487, 0.314, 0.6988], ["O", 0.8339, 0.1315, 0.6542], ["Al", 0.4119, 0.2917, 0.7983], ["O", 0.3205, 0.8505, 0.8025], ["O", 0.5559, 0.3368, 0.8182], ["Al", 0.3209, 0.6737, 0.8853], ["Al", 0.2264, 0.9339, 0.7916], ["Al", 0.7586, 0.1263, 0.8399], ["Al", 0.4221, 0.3222, 0.6758], ["Al", 0.6973, 0.0842, 0.7736], ["O", 0.7876, 0.6296, 0.6502], ["La", 0.2195, 0.6381, 0.7742], ["O", 0.5212, 0.5035, 0.8654], ["Al", 0.8544, 0.4156, 0.7632], ["O", 0.7008, 0.2431, 0.7775], ["O", 0.0037, 0.1255, 0.7604], ["O", 0.7132, 0.3322, 0.6485], ["O", 0.9368, 0.8014, 0.7366], ["O", 0.1057, 0.7057, 0.7017], ["O", 0.3209, 0.6996, 0.6512], ["Al", 0.1448, 0.1136, 0.8491], ["Al", 0.8355, 0.0218, 0.9422], ["Al", 0.5045, 0.3456, 0.9405], ["Al", 0.5271, 0.7699, 0.7224], ["Al", 0.7991, 0.476, 0.9396], ["O", 0.018, 0.1985, 0.7014], ["O", 0.4063, 0.286, 0.9054], ["O", 0.8735, 0.6514, 0.9595], ["La", 0.8641, 0.6895, 0.7835], ["O", 0.014, 0.5899, 0.7523], ["O", 0.937, 0.0537, 0.9097], ["Al", 0.1016, 0.8349, 0.7237], ["Al", 0.0089, 0.4706, 0.8894], ["O", 0.4179, 0.5338, 0.9131], ["Al", 0.0123, 0.5205, 0.7158], ["O", 0.4692, 0.823, 0.9051], ["O", 0.6789, 0.8792, 0.9604], ["O", 0.588, 0.6072, 0.783], ["O", 0.7743, 0.2897, 0.8378], ["Al", 0.0161, 0.3489, 0.9497], ["Al", 0.9583, 0.4361, 0.8333], ["Al", 0.9299, 0.1897, 0.7346], ["O", 0.4277, 0.3493, 0.7612], ["O", 0.869, 0.4794, 0.8013], ["O", 0.9123, 0.1784, 0.9645], ["O", 0.3467, 0.8096, 0.8586], ["Al", 0.3591, 0.523, 0.9486], ["O", 0.842, 0.466, 0.6982], ["O", 0.1703, 0.9913, 0.7023], ["O", 0.2887, 0.1157, 0.7912], ["Al", 0.6988, 0.3316, 0.8095], ["O", 0.0063, 0.5562, 0.648], ["Al", 0.8971, 0.8957, 0.8909], ["O", 0.5275, 0.978, 0.6501], ["O", 0.8274, 0.3808, 0.9091], ["O", 0.1745, 0.2461, 0.8754], ["Al", 0.9296, 0.0642, 0.6729], ["O", 0.5542, 0.1307, 0.887], ["Al", 0.7958, 0.796, 0.7187], ["O", 0.6933, 0.0585, 0.9278], ["O", 0.0144, 0.3585, 0.8614], ["Al", 0.4953, 0.8097, 0.6671], ["Al", 0.629, 0.6443, 0.669], ["Al", 0.163, 0.6785, 0.6674], ["O", 0.4503, 0.9583, 0.9606], ["O", 0.8242, 0.9134, 0.6918], ["O", 0.4024, 0.6902, 0.9608], ["O", 0.0828, 0.1665, 0.8172], ["O", 0.2874, 0.0876, 0.8554], ["O", 0.4119, 0.6542, 0.7488], ["Al", 0.7274, 0.1925, 0.9018], ["Al", 0.1664, 0.3623, 0.6861], ["O", 0.8203, 0.1148, 0.8046], ["Al", 0.1718, 0.3491, 0.8049], ["O", 0.9951, 0.957, 0.8589], ["O", 0.16, 0.8743, 0.961], ["O", 0.3014, 0.3319, 0.6999], ["O", 0.6224, 0.779, 0.6464], ["Al", 0.633, 0.7859, 0.7827], ["O", 0.0354, 0.0158, 0.6509], ["O", 0.0689, 0.8299, 0.8107], ["O", 0.4807, 0.706, 0.818], ["O", 0.341, 0.389, 0.8187], ["O", 0.9449, 0.9436, 0.9608], ["O", 0.9472, 0.455, 0.9612], ["O", 0.6994, 0.6199, 0.7035], ["O", 0.1371, 0.5014, 0.6947], ["O", 0.657, 0.4964, 0.9213], ["Al", 0.4904, 0.9488, 0.8778], ["O", 0.506, 0.6751, 0.6904], ["O", 0.3736, 0.167, 0.9589], ["O", 0.0949, 0.454, 0.8092], ["O", 0.5042, 0.4747, 0.6527], ["O", 0.4547, 0.448, 0.9637], ["O", 0.8133, 0.8715, 0.7956], ["O", 0.5121, 0.8987, 0.7023], ["Al", 0.3237, 0.9958, 0.9449], ["La", 0.1166, 0.8071, 0.8646], ["Al", 0.1798, 0.9998, 0.6649], ["Al", 0.4268, 0.509, 0.7635], ["Al", 0.9339, 0.0509, 0.795], ["Al", 0.6906, 0.4629, 0.7156], ["O", 0.9888, 0.8188, 0.9078], ["O", 0.7403, 0.4748, 0.7514], ["Al", 0.4624, 0.8562, 0.8201], ["Al", 0.0013, 0.2187, 0.8858], ["O", 0.2071, 0.8989, 0.7542], ["O", 0.5869, 0.9862, 0.8438], ["La", 0.6532, 0.1397, 0.6861], ["O", 0.1571, 0.3244, 0.6501], ["O", 0.9786, 0.5665, 0.8589], ["O", 0.6527, 0.3455, 0.9604], ["O", 0.1764, 0.8466, 0.6508], ["Al", 0.9909, 0.8223, 0.9452], ["Al", 0.4427, 0.5538, 0.8372], ["O", 0.7479, 0.0932, 0.7371], ["Al", 0.3911, 0.1387, 0.8868], ["O", 0.9434, 0.3554, 0.739], ["O", 0.3097, 0.9818, 0.9074], ["La", 0.2277, 0.1637, 0.7405]]}, "structure_after_r2scan": {"lattice_angstrom": [[9.567, 5.524, 0.0], [-9.567, 5.524, 0.0], [0.0, 0.0, 45.937]], "sites_fractional": [["Ga", 0.0002, 0.5026, 0.6089], ["Ga", 0.1671, 0.8326, 0.6107], ["Ga", 0.0037, 0.0016, 0.6103], ["Ga", 0.1648, 0.3334, 0.6114], ["Ga", 0.3318, 0.6681, 0.6106], ["Ga", 0.3353, 0.1679, 0.6111], ["Ga", 0.4991, 0.4963, 0.6112], ["Ga", 0.6631, 0.8286, 0.6082], ["Ga", 0.5018, 0.9963, 0.6108], ["Ga", 0.6698, 0.3294, 0.6096], ["Ga", 0.8277, 0.6647, 0.61], ["Ga", 0.8323, 0.1628, 0.6138], ["N", 0.1675, 0.6682, 0.5959], ["N", 0.3352, 0.001, 0.5975], ["N", 0.1697, 0.1684, 0.5966], ["N", 0.3338, 0.5009, 0.5978], ["N", 0.4971, 0.8306, 0.5954], ["N", 0.5015, 0.3311, 0.5973], ["N", 0.6626, 0.6612, 0.5954], ["N", 0.8345, 0.998, 0.5975], ["N", 0.6685, 0.1622, 0.5968], ["N", 0.8326, 0.5005, 0.5957], ["N", 0.9986, 0.8317, 0.5974], ["N", 0.9958, 0.3318, 0.5976], ["Ga", 0.1672, 0.6672, 0.5539], ["Ga", 0.3341, 0.0005, 0.5547], ["Ga", 0.1675, 0.1673, 0.5544], ["Ga", 0.3336, 0.5005, 0.5549], ["Ga", 0.4991, 0.833, 0.5538], ["Ga", 0.5002, 0.3331, 0.5545], ["Ga", 0.666, 0.6655, 0.5537], ["Ga", 0.8338, 0.0005, 0.5547], ["Ga", 0.6674, 0.1657, 0.5546], ["Ga", 0.8332, 0.5003, 0.5539], ["Ga", 0.9996, 0.833, 0.5546], ["Ga", 0.9988, 0.3324, 0.5549], ["N", 0.0, 0.5, 0.5403], ["N", 0.1667, 0.8333, 0.5403], ["N", 0.0, 0.0, 0.5403], ["N", 0.1667, 0.3333, 0.5403], ["N", 0.3333, 0.6667, 0.5403], ["N", 0.3333, 0.1667, 0.5403], ["N", 0.5, 0.5, 0.5403], ["N", 0.6667, 0.8333, 0.5403], ["N", 0.5, 0.0, 0.5403], ["N", 0.6667, 0.3333, 0.5403], ["N", 0.8333, 0.6667, 0.5403], ["N", 0.8333, 0.1667, 0.5403], ["Ga", 0.0, 0.5, 0.4977], ["Ga", 0.1667, 0.8333, 0.4977], ["Ga", 0.0, 0.0, 0.4977], ["Ga", 0.1667, 0.3333, 0.4977], ["Ga", 0.3333, 0.6667, 0.4977], ["Ga", 0.3333, 0.1667, 0.4977], ["Ga", 0.5, 0.5, 0.4977], ["Ga", 0.6667, 0.8333, 0.4977], ["Ga", 0.5, 0.0, 0.4977], ["Ga", 0.6667, 0.3333, 0.4977], ["Ga", 0.8333, 0.6667, 0.4977], ["Ga", 0.8333, 0.1667, 0.4977], ["N", 0.1667, 0.6667, 0.4838], ["N", 0.3333, 1.0, 0.4838], ["N", 0.1667, 0.1667, 0.4838], ["N", 0.3333, 0.5, 0.4838], ["N", 0.5, 0.8333, 0.4838], ["N", 0.5, 0.3333, 0.4838], ["N", 0.6667, 0.6667, 0.4838], ["N", 0.8333, 1.0, 0.4838], ["N", 0.6667, 0.1667, 0.4838], ["N", 0.8333, 0.5, 0.4838], ["N", 0.0, 0.8333, 0.4838], ["N", 1.0, 0.3333, 0.4838], ["Ga", 0.1667, 0.6667, 0.4412], ["Ga", 0.3333, 1.0, 0.4412], ["Ga", 0.1667, 0.1667, 0.4412], ["Ga", 0.3333, 0.5, 0.4412], ["Ga", 0.5, 0.8333, 0.4412], ["Ga", 0.5, 0.3333, 0.4412], ["Ga", 0.6667, 0.6667, 0.4412], ["Ga", 0.8333, 1.0, 0.4412], ["Ga", 0.6667, 0.1667, 0.4412], ["Ga", 0.8333, 0.5, 0.4412], ["Ga", 0.0, 0.8333, 0.4412], ["Ga", 1.0, 0.3333, 0.4412], ["N", 0.0, 0.5, 0.4272], ["N", 0.1667, 0.8333, 0.4272], ["N", 0.0, 0.0, 0.4272], ["N", 0.1667, 0.3333, 0.4272], ["N", 0.3333, 0.6667, 0.4272], ["N", 0.3333, 0.1667, 0.4272], ["N", 0.5, 0.5, 0.4272], ["N", 0.6667, 0.8333, 0.4272], ["N", 0.5, 0.0, 0.4272], ["N", 0.6667, 0.3333, 0.4272], ["N", 0.8333, 0.6667, 0.4272], ["N", 0.8333, 0.1667, 0.4272], ["Ga", 0.0, 0.5, 0.3846], ["Ga", 0.1667, 0.8333, 0.3846], ["Ga", 0.0, 0.0, 0.3846], ["Ga", 0.1667, 0.3333, 0.3846], ["Ga", 0.3333, 0.6667, 0.3846], ["Ga", 0.3333, 0.1667, 0.3846], ["Ga", 0.5, 0.5, 0.3846], ["Ga", 0.6667, 0.8333, 0.3846], ["Ga", 0.5, 0.0, 0.3846], ["Ga", 0.6667, 0.3333, 0.3846], ["Ga", 0.8333, 0.6667, 0.3846], ["Ga", 0.8333, 0.1667, 0.3846], ["N", 0.1667, 0.6667, 0.3707], ["N", 0.3333, 1.0, 0.3707], ["N", 0.1667, 0.1667, 0.3707], ["N", 0.3333, 0.5, 0.3707], ["N", 0.5, 0.8333, 0.3707], ["N", 0.5, 0.3333, 0.3707], ["N", 0.6667, 0.6667, 0.3707], ["N", 0.8333, 1.0, 0.3707], ["N", 0.6667, 0.1667, 0.3707], ["N", 0.8333, 0.5, 0.3707], ["N", 0.0, 0.8333, 0.3707], ["N", 1.0, 0.3333, 0.3707], ["H", 0.3333, 1.0, 0.3485], ["H", 0.1667, 0.1667, 0.3485], ["H", 0.3333, 0.5, 0.3485], ["H", 0.5, 0.8333, 0.3485], ["H", 0.6667, 0.6667, 0.3485], ["H", 0.6667, 0.1667, 0.3485], ["H", 0.8333, 0.5, 0.3485], ["H", 0.0, 0.8333, 0.3485], ["H", 1.0, 0.3333, 0.3485], ["Ga", 0.9944, 0.5011, 0.0001], ["Ga", 0.1654, 0.8374, 0.0007], ["Ga", 0.9944, 0.9969, 0.9992], ["Ga", 0.1713, 0.3421, 0.0018], ["Ga", 0.3413, 0.6742, 0.9997], ["Ga", 0.3377, 0.1705, 0.9988], ["Ga", 0.4999, 0.4962, 0.0027], ["Ga", 0.6681, 0.8375, 0.9997], ["Ga", 0.4963, 0.9987, 0.0001], ["Ga", 0.665, 0.3327, 0.9999], ["Ga", 0.8349, 0.6641, 0.9993], ["Ga", 0.8401, 0.1689, 0.0018], ["N", 0.168, 0.6689, 0.0118], ["N", 0.3327, 0.0026, 0.0144], ["N", 0.1667, 0.1681, 0.0115], ["N", 0.3379, 0.5065, 0.0155], ["N", 0.5034, 0.8382, 0.0149], ["N", 0.5004, 0.3308, 0.0155], ["N", 0.6688, 0.6685, 0.0122], ["N", 0.8337, 0.0004, 0.0152], ["N", 0.6678, 0.166, 0.0123], ["N", 0.8297, 0.4988, 0.0148], ["N", 0.9977, 0.8323, 0.0144], ["N", 0.0031, 0.3393, 0.0153], ["Ga", 0.167, 0.6668, 0.0557], ["Ga", 0.3334, 0.0006, 0.0565], ["Ga", 0.1667, 0.1663, 0.0556], ["Ga", 0.3339, 0.5013, 0.0572], ["Ga", 0.5007, 0.8341, 0.0567], ["Ga", 0.4999, 0.3323, 0.0571], ["Ga", 0.6678, 0.6676, 0.0559], ["Ga", 0.8334, 0.9997, 0.0569], ["Ga", 0.6665, 0.1665, 0.0559], ["Ga", 0.8327, 0.4999, 0.0567], ["Ga", 0.9993, 0.8331, 0.0565], ["Ga", 0.0005, 0.3345, 0.0571], ["N", 0.0, 0.5, 0.0705], ["N", 0.1667, 0.8333, 0.0705], ["N", 0.0, 0.0, 0.0705], ["N", 0.1667, 0.3333, 0.0705], ["N", 0.3333, 0.6667, 0.0705], ["N", 0.3333, 0.1667, 0.0705], ["N", 0.5, 0.5, 0.0705], ["N", 0.6667, 0.8333, 0.0705], ["N", 0.5, 0.0, 0.0705], ["N", 0.6667, 0.3333, 0.0705], ["N", 0.8333, 0.6667, 0.0705], ["N", 0.8333, 0.1667, 0.0705], ["Ga", 0.0, 0.5, 0.1131], ["Ga", 0.1667, 0.8333, 0.1131], ["Ga", 0.0, 0.0, 0.1131], ["Ga", 0.1667, 0.3333, 0.1131], ["Ga", 0.3333, 0.6667, 0.1131], ["Ga", 0.3333, 0.1667, 0.1131], ["Ga", 0.5, 0.5, 0.1131], ["Ga", 0.6667, 0.8333, 0.1131], ["Ga", 0.5, 0.0, 0.1131], ["Ga", 0.6667, 0.3333, 0.1131], ["Ga", 0.8333, 0.6667, 0.1131], ["Ga", 0.8333, 0.1667, 0.1131], ["N", 0.1667, 0.6667, 0.127], ["N", 0.3333, 1.0, 0.127], ["N", 0.1667, 0.1667, 0.127], ["N", 0.3333, 0.5, 0.127], ["N", 0.5, 0.8333, 0.127], ["N", 0.5, 0.3333, 0.127], ["N", 0.6667, 0.6667, 0.127], ["N", 0.8333, 1.0, 0.127], ["N", 0.6667, 0.1667, 0.127], ["N", 0.8333, 0.5, 0.127], ["N", 0.0, 0.8333, 0.127], ["N", 1.0, 0.3333, 0.127], ["Ga", 0.1667, 0.6667, 0.1696], ["Ga", 0.3333, 1.0, 0.1696], ["Ga", 0.1667, 0.1667, 0.1696], ["Ga", 0.3333, 0.5, 0.1696], ["Ga", 0.5, 0.8333, 0.1696], ["Ga", 0.5, 0.3333, 0.1696], ["Ga", 0.6667, 0.6667, 0.1696], ["Ga", 0.8333, 1.0, 0.1696], ["Ga", 0.6667, 0.1667, 0.1696], ["Ga", 0.8333, 0.5, 0.1696], ["Ga", 0.0, 0.8333, 0.1696], ["Ga", 1.0, 0.3333, 0.1696], ["N", 0.0, 0.5, 0.1835], ["N", 0.1667, 0.8333, 0.1835], ["N", 0.0, 0.0, 0.1835], ["N", 0.1667, 0.3333, 0.1835], ["N", 0.3333, 0.6667, 0.1835], ["N", 0.3333, 0.1667, 0.1835], ["N", 0.5, 0.5, 0.1835], ["N", 0.6667, 0.8333, 0.1835], ["N", 0.5, 0.0, 0.1835], ["N", 0.6667, 0.3333, 0.1835], ["N", 0.8333, 0.6667, 0.1835], ["N", 0.8333, 0.1667, 0.1835], ["Ga", 0.0, 0.5, 0.2262], ["Ga", 0.1667, 0.8333, 0.2262], ["Ga", 0.0, 0.0, 0.2262], ["Ga", 0.1667, 0.3333, 0.2262], ["Ga", 0.3333, 0.6667, 0.2262], ["Ga", 0.3333, 0.1667, 0.2262], ["Ga", 0.5, 0.5, 0.2262], ["Ga", 0.6667, 0.8333, 0.2262], ["Ga", 0.5, 0.0, 0.2262], ["Ga", 0.6667, 0.3333, 0.2262], ["Ga", 0.8333, 0.6667, 0.2262], ["Ga", 0.8333, 0.1667, 0.2262], ["N", 0.1667, 0.6667, 0.2401], ["N", 0.3333, 1.0, 0.2401], ["N", 0.1667, 0.1667, 0.2401], ["N", 0.3333, 0.5, 0.2401], ["N", 0.5, 0.8333, 0.2401], ["N", 0.5, 0.3333, 0.2401], ["N", 0.6667, 0.6667, 0.2401], ["N", 0.8333, 1.0, 0.2401], ["N", 0.6667, 0.1667, 0.2401], ["N", 0.8333, 0.5, 0.2401], ["N", 0.0, 0.8333, 0.2401], ["N", 1.0, 0.3333, 0.2401], ["H", 0.3333, 1.0, 0.2623], ["H", 0.1667, 0.1667, 0.2623], ["H", 0.3333, 0.5, 0.2623], ["H", 0.5, 0.8333, 0.2623], ["H", 0.6667, 0.6667, 0.2623], ["H", 0.6667, 0.1667, 0.2623], ["H", 0.8333, 0.5, 0.2623], ["H", 0.0, 0.8333, 0.2623], ["H", 1.0, 0.3333, 0.2623], ["O", 0.8087, 0.1349, 0.8764], ["O", 0.1852, 0.4073, 0.963], ["O", 0.6765, 0.8083, 0.7407], ["O", 0.1499, 0.6288, 0.9018], ["O", 0.5781, 0.9119, 0.7859], ["O", 0.3315, 0.164, 0.6531], ["O", 0.0365, 0.3487, 0.9131], ["Al", 0.8302, 0.5032, 0.6609], ["Al", 0.341, 0.4006, 0.8853], ["O", 0.2338, 0.424, 0.7707], ["Al", 0.5343, 0.8819, 0.9408], ["O", 0.7181, 0.7721, 0.8941], ["Al", 0.6052, 0.5963, 0.8979], ["O", 0.3062, 0.5367, 0.8671], ["O", 0.5431, 0.3168, 0.6989], ["O", 0.8311, 0.1318, 0.6537], ["Al", 0.4003, 0.2918, 0.7992], ["O", 0.3334, 0.8772, 0.8028], ["O", 0.5384, 0.3206, 0.8194], ["Al", 0.3094, 0.6773, 0.8859], ["Al", 0.2249, 0.9408, 0.7918], ["Al", 0.7548, 0.1254, 0.8404], ["Al", 0.4175, 0.3243, 0.6756], ["Al", 0.6931, 0.0848, 0.7741], ["O", 0.7829, 0.6294, 0.6496], ["La", 0.2209, 0.6515, 0.7765], ["O", 0.5148, 0.51, 0.8651], ["Al", 0.8476, 0.4152, 0.7638], ["O", 0.6934, 0.2419, 0.7778], ["O", 0.0018, 0.1357, 0.7603], ["O", 0.7101, 0.3334, 0.6485], ["O", 0.9357, 0.8037, 0.7358], ["O", 0.1016, 0.7081, 0.7022], ["O", 0.3161, 0.6995, 0.6509], ["Al", 0.1399, 0.1176, 0.8495], ["Al", 0.8308, 0.0232, 0.942], ["Al", 0.5027, 0.3481, 0.94], ["Al", 0.5195, 0.767, 0.7218], ["Al", 0.7955, 0.4783, 0.9391], ["O", 0.0134, 0.2022, 0.7012], ["O", 0.4051, 0.2871, 0.9051], ["O", 0.8703, 0.6528, 0.9593], ["La", 0.869, 0.693, 0.7832], ["O", 0.0093, 0.5875, 0.7535], ["O", 0.9346, 0.0578, 0.91], ["Al", 0.1027, 0.8401, 0.724], ["Al", 0.0026, 0.4726, 0.8892], ["O", 0.4199, 0.5321, 0.9141], ["Al", 0.0064, 0.5228, 0.7166], ["O", 0.462, 0.8206, 0.9055], ["O", 0.6755, 0.8806, 0.9605], ["O", 0.5848, 0.6198, 0.7854], ["O", 0.7643, 0.2858, 0.8379], ["Al", 0.0139, 0.351, 0.9493], ["Al", 0.9469, 0.4355, 0.8335], ["Al", 0.9227, 0.1916, 0.7342], ["O", 0.4257, 0.36, 0.7629], ["O", 0.8546, 0.4775, 0.8019], ["O", 0.9076, 0.1803, 0.964], ["O", 0.3386, 0.8139, 0.8598], ["Al", 0.3579, 0.523, 0.9489], ["O", 0.8379, 0.4711, 0.6982], ["O", 0.1742, 0.9981, 0.7031], ["O", 0.2737, 0.1189, 0.7899], ["Al", 0.6863, 0.3276, 0.81], ["O", 0.0021, 0.5583, 0.6477], ["Al", 0.8925, 0.9001, 0.8911], ["O", 0.5245, 0.9779, 0.6498], ["O", 0.8216, 0.3799, 0.9092], ["O", 0.171, 0.249, 0.876], ["Al", 0.9288, 0.0681, 0.6726], ["O", 0.5491, 0.1281, 0.8864], ["Al", 0.7963, 0.797, 0.7172], ["O", 0.6871, 0.0574, 0.9275], ["O", 0.0077, 0.3602, 0.8612], ["Al", 0.4902, 0.8087, 0.6669], ["Al", 0.6233, 0.6436, 0.6687], ["Al", 0.1581, 0.6728, 0.6686], ["O", 0.4463, 0.9582, 0.9605], ["O", 0.8244, 0.9151, 0.6907], ["O", 0.4, 0.6899, 0.9609], ["O", 0.0778, 0.1723, 0.8179], ["O", 0.2812, 0.0898, 0.8551], ["O", 0.4078, 0.6582, 0.749], ["Al", 0.7219, 0.1924, 0.9017], ["Al", 0.1605, 0.3661, 0.6856], ["O", 0.8159, 0.1162, 0.8048], ["Al", 0.1629, 0.3544, 0.8053], ["O", 0.9883, 0.9617, 0.8588], ["O", 0.1567, 0.8755, 0.961], ["O", 0.2965, 0.3369, 0.699], ["O", 0.6165, 0.7773, 0.646], ["Al", 0.6468, 0.7974, 0.7792], ["O", 0.0359, 0.0197, 0.6509], ["O", 0.0703, 0.828, 0.8113], ["O", 0.428, 0.6866, 0.8176], ["O", 0.3313, 0.3905, 0.8194], ["O", 0.9419, 0.9451, 0.9607], ["O", 0.9462, 0.4573, 0.9611], ["O", 0.6968, 0.6214, 0.7026], ["O", 0.1296, 0.505, 0.6936], ["O", 0.6554, 0.4989, 0.9208], ["Al", 0.4889, 0.9468, 0.8778], ["O", 0.4995, 0.6733, 0.6899], ["O", 0.3725, 0.1688, 0.9588], ["O", 0.0806, 0.4544, 0.8087], ["O", 0.5, 0.4744, 0.6521], ["O", 0.4531, 0.448, 0.9641], ["O", 0.8217, 0.8801, 0.7931], ["O", 0.5051, 0.8966, 0.7019], ["Al", 0.3203, 0.9974, 0.9448], ["La", 0.1106, 0.8088, 0.8647], ["Al", 0.1784, 0.0015, 0.6655], ["Al", 0.4223, 0.5183, 0.7665], ["Al", 0.9346, 0.0597, 0.7949], ["Al", 0.6857, 0.4648, 0.7158], ["O", 0.9836, 0.8224, 0.9078], ["O", 0.7353, 0.4761, 0.7514], ["Al", 0.4614, 0.8577, 0.8196], ["Al", 0.9982, 0.2227, 0.8859], ["O", 0.2017, 0.8876, 0.7553], ["O", 0.5874, 0.9768, 0.8445], ["La", 0.6445, 0.1375, 0.6861], ["O", 0.1513, 0.327, 0.6497], ["O", 0.9691, 0.5664, 0.859], ["O", 0.6507, 0.3481, 0.9602], ["O", 0.174, 0.8483, 0.6513], ["Al", 0.9877, 0.8242, 0.9451], ["Al", 0.4243, 0.5541, 0.8384], ["O", 0.7417, 0.0898, 0.7375], ["Al", 0.3866, 0.1385, 0.8863], ["O", 0.9302, 0.3538, 0.7377], ["O", 0.3033, 0.9851, 0.9076], ["La", 0.2265, 0.1802, 0.7403]]}, "definitions": "The barrier for holes is the channel's valence edge less the insulator's, and that for electrons is the insulator's conduction edge less the channel's. By our own rule, the glass's valence edge passes over one filled level for every 20 anions, which in oxides usually puts it 0.2 to 0.7 eV under the highest, and with nitrogen can put it further. Its conduction edge passes over up to as many empty levels that are spread over fewer than ten atoms.", "run_times": ["r²SCAN and HSE06 on the channel's crystal (4 atoms): 11 s on 16 vCPUs (Intel Xeon).", "melt, quench and vibrations of the glass with PET-MAD, 6 runs (120 atoms): 2,777 to 2,895 s each on 4 vCPUs (AMD EPYC).", "r²SCAN relaxation of the glass in the DFT code, 6 runs (120 atoms): 106 to 367 s each on 16 vCPUs (AMD EPYC, Intel Xeon).", "levels of the glass in the DFT code, once with HSE06 and twice with dielectric-dependent PBE0, 6 runs (120 atoms): 172 to 497 s each on 16 vCPUs (AMD EPYC, Intel Xeon).", "melt and quench of the insulator on the channel with PET-MAD, 10 runs (302 atoms): 1,543 to 2,186 s each on 16 vCPUs (AMD EPYC).", "r²SCAN relaxation of the stack in the DFT code, 10 runs (392 atoms): 462 to 1,140 s each on 16 vCPUs (AMD EPYC, Intel Xeon)."]}